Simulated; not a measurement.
{"formula": "CuInSe2", "space_group": "I-42d", "property": "the elastic constants, and the bulk, shear and Young's moduli", "method": {"name": "small strains, starting from the crystal as relaxed in revPBE+D3", "program": "our DFT code", "run_in": "revPBE+D3", "as_run": ["Our DFT code strained the relaxed crystal, in revPBE+D3."], "in_general": "The cell is strained slightly along each independent direction, its atoms are relaxed, and the elastic constants are read from the stresses, in the ground state's own method and magnetic order. The moduli are Hill's means for a dense polycrystal at 0 K. They say how a perfect crystal gives at first, and nothing of when it yields or breaks. Our DFT code, VASP or ABINIT gives the forces and stresses, and our own scripts fit the constants to them. Outside our DFT code they also relax the atoms, and they correct VASP's stress for its cutoff."}, "notes": ["Our DFT code strained the relaxed crystal, in revPBE+D3."], "structure": {"cell": {"a": 5.764, "c": 11.597}, "sites": [["Cu", "4a", 0, 0, 0], ["In", "4b", 0, 0, 0.5], ["Se", "8d", 0.2173, 0.25, 0.125]], "relaxed_in": "revPBE+D3", "starting_structure": "a measured one from the Crystallography Open Database"}, "values": {"bulk_modulus_in_GPa": 62, "shear_modulus_in_GPa": 20, "Young's_modulus_in_GPa": 55}, "notes_on_the_results": {"notes": ["Elastic constants in GPa (atoms relaxed under strains of about 2%, x along a and y in the plane of a and b): C₁₁ = 77.2, C₁₂ = 54.5, C₁₃ = 54.6, C₃₃ = 77.8, C₄₄ = 29.6, C₆₆ = 29.4.", "A polycrystal, by Hill's mean: bulk modulus 62.2 GPa, shear modulus 20.2 GPa, Young's modulus 54.7 GPa, Poisson's ratio 0.35."]}, "run_times": {"this_calculation": ["Our DFT code, revPBE+D3 relaxation in a fixed cell for the elastic constants, 4 runs (8 atoms, 12×12×12 k-mesh, 6 steps): 1.9 to 4.0 min each on 16 vCPUs, summing to 11 min."]}}